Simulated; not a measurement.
{"material": "amorphous SiO₂/largely crystalline HfO₂ with an oxide layer of 75% Po and 25% Dy", "family": "dipole layers between amorphous silica and largely crystalline hafnia", "design": {"dopant": "Dy", "codopant": "Po", "share": 75}, "added_cations_1e14_per_cm2": {"Dy": 1.81, "Po": 5.44}, "method": "Learned potentials made this structure. NEP89 quenched the two films, and PET-MAD relaxed them, and then, with every mass set to 25 u, melted the middle of the stack at 5000 K, held it at 3200 K for 4.5 ps, cooled it to 1400 K in 9 ps and then to 100 K, and relaxed it. r²SCAN in our DFT code at 500 eV (PAW, Γ point, dipole correction) then relaxed it for up to 12 steps, towards 0.12 eV/Å. Atoms tagged 0 stayed where the potentials put them, and those tagged 2 moved as one body. The undoped stacks' and crystalline oxides' values were calculated beforehand in our DFT code, with the same PAW files. A threshold shift is the vacuum step of a blank, which is the same stack with a layer of HfO₂, less this stack's. The learned potential is poor for open 4f shells, so it melted Y in place of Dy, and only the DFT relaxation tells the two apart. There Dy is trivalent, with its 4f electrons held in the core, so their levels are left out of the gap.", "check_against_measurements": "This method missed its check: for six elements, differences between mean shifts were 0.32 V off, where 0.25 was allowed and predicting no change gives 0.44. That supports a large change's direction, and not its size. The other quantities are unchecked. Measured with Dy alone, in other stacks: about −0.25 V from a 1 nm cap, of which an unknown share reached the interface (Van Elshocht et al., Journal of Vacuum Science and Technology B 27, 209, 2009). No measured shift was compared for Po.", "limits": "There is no silicon channel, gate metal or fixed charge, and the layer was put at the interface by hand. The potentials have no explicit long-range electrostatics. PET-MAD's energies favour large dipoles more than r²SCAN's do, so it probably exaggerates differences between layers. The slab's free faces can set its gap. The melt's height is fixed by an assumed volume for each oxide, which the added thickness mostly repeats.", "note": "This is one small glass. Its step scatters from glass to glass by 0.6 to 1.2 V, depending on the layer, so only the mean of many is a prediction. A state's shares are as our DFT code divides it among the atoms, and another division would give other shares.", "caution": "Some of these results are doubtful; see the notes after them.", "zero_of_the_shifts": "The blank only adds HfO₂ to HfO₂, which should shift nothing, yet its vacuum step lies 0.26 ± 0.05 V from that of the stack with no layer, for an unknown cause. So the zero of these shifts is unsure by about that much, and those from the blank were mostly more negative than the measured ones.", "threshold_shift_of_all_cells_V": {"mean": -0.756, "standard_error": 0.068, "cells": 127, "mean_from_the_stack_with_no_layer": -0.495}, "r2SCAN": {"vacuum_step_hafnia_less_silica_eV": -0.088, "slab_gap_eV": 1.807, "highest_filled_state_shares": {"O": 0.84, "Si": 0.0, "Hf": 0.04, "Po": 0.12, "Dy": 0.0}, "lowest_empty_state_shares": {"O": 0.46, "Si": 0.04, "Hf": 0.0, "Po": 0.5, "Dy": 0.0}, "threshold_shift_V": -1.703, "largest_force_left_eV_per_angstrom": 0.54, "dopants": {"Dy": {"effective_coordination_number": 6.67, "oxygen_bond_angstrom": 2.326, "share_of_its_oxygens_on_Si": 0.29, "share_of_its_oxygens_on_Hf": 0.71}, "Po": {"effective_coordination_number": 3.93, "oxygen_bond_angstrom": 2.094, "share_of_its_oxygens_on_Si": 0.32, "share_of_its_oxygens_on_Hf": 0.59}}, "Si_O_Si_bridges": 42, "oxygens_on_one_Si": 12, "O_O_bonds": 0}, "structure_from_the_learned_potentials": {"cell_angstrom": [10.5, 10.5, 29.0], "elements": "O O Si O Si O Si O O O O Si O Si O O Si O O O O O O Si O O O O Si O O O Si Si Si O O Si O O Si O Si O O Si Si O O Si O Si Si O Si Si O O O O O O O O O O O Si O O Si Si Hf O O Hf O Hf Hf O O O O O O Hf O Hf O O O O O Hf Hf O Hf Hf O O Hf Hf O O Hf Hf Hf O O Hf O Hf O O O O O O Hf Hf O O O Hf O Hf O O O O O O O O O O O O Hf O O O Hf Hf O O Po O O O O Po O Po Dy Dy Po Po O O O O O O Po O O", "tags": "11100011000100101010111111001111011110100100110001010000101110011011010122222211221222221121222212211121121121211122221212121121112111112112112111111111111111111111111", "positions_angstrom": [[7.05, 2.857, 10.269], [3.101, 5.474, 9.849], [1.596, 5.87, 10.519], [10.055, 2.446, 8.86], [4.059, 4.326, 5.91], [10.076, 6.903, 7.701], [4.496, 3.75, 13.273], [2.826, 6.057, 18.425], [9.13, 8.247, 5.823], [6.52, 6.773, 7.664], [8.006, 0.011, 5.755], [8.152, 6.648, 10.827], [5.602, 4.932, 5.844], [1.937, 6.441, 5.602], [1.26, 7.234, 9.653], [5.473, 0.71, 6.492], [9.795, 2.033, 12.856], [7.048, 4.171, 7.896], [9.503, 6.815, 11.662], [9.766, 10.467, 7.608], [8.661, 0.672, 10.141], [5.474, 7.96, 9.698], [3.824, 0.68, 10.477], [3.296, 1.706, 9.343], [5.496, 5.119, 9.55], [10.106, 6.76, 14.254], [3.003, 5.303, 5.064], [2.064, 6.485, 7.227], [7.551, 1.497, 11.026], [8.227, 1.827, 12.457], [4.295, 2.984, 9.364], [4.746, 4.741, 12.003], [3.913, 1.186, 6.336], [9.825, 7.719, 12.984], [6.962, 4.251, 9.502], [4.466, 9.976, 12.821], [1.813, 6.088, 12.069], [9.46, 9.825, 6.118], [8.107, 5.2, 10.105], [7.665, 1.368, 7.949], [1.809, 9.397, 5.859], [8.085, 7.782, 9.667], [6.841, 5.403, 6.841], [6.835, 9.361, 7.868], [8.311, 6.242, 16.491], [0.499, 3.01, 10.065], [6.793, 7.977, 8.723], [0.389, 10.054, 5.334], [3.007, 0.001, 5.626], [3.624, 9.566, 14.197], [3.948, 2.685, 5.617], [4.038, 4.508, 8.948], [1.074, 7.456, 8.062], [0.328, 6.162, 5.297], [9.141, 1.09, 8.624], [9.542, 6.713, 6.175], [2.263, 10.428, 13.974], [3.537, 4.511, 7.39], [5.724, 3.88, 14.292], [6.244, 0.63, 11.38], [0.662, 4.623, 10.016], [3.166, 1.264, 7.782], [1.465, 8.93, 7.422], [10.33, 0.624, 13.424], [4.429, 2.185, 12.668], [2.218, 7.992, 5.097], [0.599, 8.71, 12.758], [4.697, 0.795, 11.866], [8.254, 5.712, 6.061], [1.888, 2.266, 9.821], [6.946, 0.243, 6.998], [0.738, 9.873, 13.926], [9.945, 8.911, 23.499], [2.941, 2.414, 21.93], [8.19, 4.818, 23.926], [8.193, 1.004, 22.411], [9.939, 2.416, 21.927], [4.692, 1.004, 22.414], [6.474, 7.862, 19.818], [8.245, 6.498, 20.281], [2.941, 7.662, 21.914], [1.193, 10.056, 23.931], [2.933, 0.738, 18.522], [8.196, 10.06, 23.932], [9.943, 5.134, 22.111], [6.443, 8.912, 23.503], [6.441, 10.388, 22.122], [1.194, 6.249, 22.394], [4.453, 10.029, 15.525], [1.445, 4.086, 16.264], [4.689, 10.059, 23.936], [9.959, 3.135, 14.012], [9.948, 7.662, 21.911], [2.943, 3.667, 23.512], [6.442, 3.67, 23.507], [8.19, 2.374, 23.883], [2.944, 2.422, 19.764], [9.941, 3.668, 23.509], [9.944, 10.388, 22.115], [8.254, 1.044, 15.87], [4.826, 8.106, 16.327], [8.184, 5.262, 18.602], [4.694, 2.372, 23.887], [4.711, 1.22, 20.316], [4.713, 10.316, 18.702], [1.193, 1.003, 22.409], [1.04, 5.238, 18.05], [1.343, 3.685, 19.491], [1.192, 7.613, 23.87], [10.032, 7.944, 19.799], [1.193, 4.812, 23.927], [9.909, 7.631, 16.316], [6.173, 8.129, 14.715], [1.337, 9.036, 19.752], [6.443, 5.135, 22.106], [8.195, 7.62, 23.865], [6.438, 2.414, 21.927], [2.944, 5.132, 22.113], [2.939, 7.66, 19.719], [8.193, 6.252, 22.392], [3.532, 8.582, 17.888], [4.694, 4.816, 23.928], [1.135, 6.53, 20.244], [2.942, 8.91, 23.502], [8.195, 1.298, 20.312], [9.903, 2.662, 19.795], [1.188, 2.369, 23.884], [6.49, 6.427, 18.44], [6.628, 3.849, 18.241], [8.233, 3.809, 20.089], [6.445, 7.665, 21.913], [6.3, 1.053, 18.35], [0.321, 9.191, 15.292], [6.839, 6.67, 11.82], [8.503, 8.662, 13.146], [9.922, 6.571, 18.302], [4.696, 7.619, 23.865], [8.262, 8.985, 16.046], [6.548, 2.465, 19.81], [2.942, 10.387, 22.118], [10.14, 9.088, 17.916], [1.107, 1.248, 20.228], [4.693, 6.251, 22.392], [0.986, 0.118, 18.393], [4.751, 8.998, 20.163], [3.353, 7.966, 14.517], [4.868, 6.681, 11.271], [9.764, 4.008, 18.091], [3.529, 3.114, 17.786], [1.258, 1.225, 16.587], [7.76, 3.816, 15.795], [9.411, 2.692, 16.016], [9.812, 1.275, 18.315], [6.983, 5.54, 14.969], [1.885, 6.045, 14.358], [8.094, 10.328, 17.909], [7.363, 9.748, 14.45], [2.705, 2.527, 15.986], [8.173, 8.951, 19.694], [4.681, 6.46, 20.217], [4.65, 3.68, 20.015], [3.102, 4.138, 14.044], [5.263, 6.093, 16.052], [6.081, 8.968, 17.791], [4.823, 4.996, 18.416], [0.019, 2.567, 11.525], [1.114, 6.562, 16.393]]}, "structure_after_r2SCAN": {"cell_angstrom": [10.5, 10.5, 29.0], "elements": "O O Si O Si O Si O O O O Si O Si O O Si O O O O O O Si O O O O Si O O O Si Si Si O O Si O O Si O Si O O Si Si O O Si O Si Si O Si Si O O O O O O O O O O O Si O O Si Si Hf O O Hf O Hf Hf O O O O O O Hf O Hf O O O O O Hf Hf O Hf Hf O O Hf Hf O O Hf Hf Hf O O Hf O Hf O O O O O O Hf Hf O O O Hf O Hf O O O O O O O O O O O O Hf O O O Hf Hf O O Po O O O O Po O Po Dy Dy Po Po O O O O O O Po O O", "tags": "11100011000100101010111111001111011110100100110001010000101110011011010122222211221222221121222212211121121121211122221212121121112111112112112111111111111111111111111", "positions_angstrom": [[7.107, 2.822, 10.279], [3.266, 5.666, 9.826], [1.714, 5.892, 10.461], [10.055, 2.446, 8.86], [4.059, 4.326, 5.91], [10.076, 6.903, 7.701], [4.408, 3.593, 13.105], [2.8, 6.126, 18.15], [9.13, 8.247, 5.823], [6.52, 6.773, 7.664], [8.006, 0.011, 5.755], [8.247, 6.634, 10.751], [5.602, 4.932, 5.844], [1.937, 6.441, 5.602], [1.274, 7.246, 9.639], [5.473, 0.71, 6.492], [9.864, 2.117, 12.773], [7.048, 4.171, 7.896], [9.631, 6.852, 11.515], [9.766, 10.467, 7.608], [8.692, 0.627, 10.122], [5.495, 7.921, 9.728], [3.932, 0.525, 10.283], [3.242, 1.648, 9.351], [5.557, 5.033, 9.574], [10.214, 6.854, 14.046], [3.003, 5.303, 5.064], [2.064, 6.485, 7.227], [7.602, 1.447, 11.028], [8.306, 1.715, 12.454], [4.082, 3.034, 9.47], [4.908, 4.79, 12.088], [3.913, 1.186, 6.336], [9.956, 7.834, 12.789], [7.019, 4.221, 9.504], [4.474, 9.832, 12.649], [1.912, 6.104, 12.007], [9.46, 9.825, 6.118], [8.199, 5.166, 10.056], [7.665, 1.368, 7.949], [1.809, 9.397, 5.859], [8.119, 7.773, 9.602], [6.841, 5.403, 6.841], [6.835, 9.361, 7.868], [8.308, 6.066, 16.072], [0.554, 2.996, 10.016], [6.793, 7.977, 8.723], [0.389, 10.054, 5.334], [3.007, 0.001, 5.626], [3.782, 9.381, 14.125], [3.948, 2.685, 5.617], [4.072, 4.551, 8.96], [1.074, 7.456, 8.062], [0.328, 6.162, 5.297], [9.141, 1.09, 8.624], [9.542, 6.713, 6.175], [2.436, 10.299, 14.084], [3.537, 4.511, 7.39], [5.512, 3.465, 14.259], [6.299, 0.564, 11.355], [0.96, 4.56, 9.846], [3.166, 1.264, 7.782], [1.465, 8.93, 7.422], [10.715, 0.826, 13.189], [4.31, 2.091, 12.375], [2.218, 7.992, 5.097], [0.734, 8.827, 12.567], [4.71, 0.66, 11.717], [8.254, 5.712, 6.061], [1.789, 1.966, 9.934], [6.946, 0.243, 6.998], [0.867, 9.955, 13.778], [9.882, 8.926, 23.134], [2.878, 2.429, 21.566], [8.127, 4.833, 23.561], [8.131, 1.019, 22.046], [9.876, 2.431, 21.563], [4.629, 1.019, 22.049], [6.445, 7.979, 19.469], [8.026, 6.537, 19.887], [2.879, 7.677, 21.549], [1.13, 10.071, 23.566], [2.901, 0.81, 18.018], [8.133, 10.075, 23.567], [9.88, 5.15, 21.747], [6.381, 8.928, 23.138], [6.379, 10.404, 21.757], [1.132, 6.264, 22.029], [4.818, 9.812, 15.318], [1.543, 4.286, 15.988], [4.627, 10.074, 23.572], [9.92, 3.239, 13.908], [9.885, 7.677, 21.547], [2.881, 3.682, 23.147], [6.38, 3.686, 23.142], [8.128, 2.389, 23.518], [2.908, 2.473, 19.428], [9.878, 3.683, 23.145], [9.882, 10.404, 21.751], [8.483, 0.925, 15.571], [5.284, 7.886, 16.258], [8.053, 5.38, 18.195], [4.632, 2.387, 23.523], [4.625, 1.247, 19.933], [4.69, 10.421, 18.313], [1.13, 1.018, 22.045], [0.934, 5.441, 17.917], [1.301, 3.753, 19.202], [1.13, 7.628, 23.505], [10.003, 8.104, 19.468], [1.13, 4.827, 23.563], [9.815, 7.682, 16.027], [6.27, 7.882, 14.349], [1.375, 9.1, 19.311], [6.38, 5.15, 21.741], [8.133, 7.635, 23.5], [6.375, 2.43, 21.562], [2.882, 5.147, 21.749], [2.968, 7.782, 19.357], [8.131, 6.268, 22.027], [3.727, 8.504, 17.496], [4.632, 4.831, 23.563], [1.028, 6.578, 19.829], [2.88, 8.926, 23.137], [8.121, 1.354, 19.914], [9.844, 2.8, 19.499], [1.126, 2.384, 23.52], [6.349, 6.769, 17.804], [6.528, 4.042, 17.994], [8.173, 3.889, 19.76], [6.382, 7.68, 21.548], [6.218, 1.251, 17.961], [0.171, 9.31, 15.054], [6.95, 6.64, 11.756], [8.637, 8.792, 12.927], [9.747, 6.767, 17.985], [4.634, 7.634, 23.5], [8.074, 8.906, 15.9], [6.484, 2.582, 19.48], [2.88, 10.402, 21.753], [10.075, 9.262, 17.617], [1.081, 1.279, 19.842], [4.631, 6.266, 22.028], [0.932, 0.253, 18.01], [4.66, 9.083, 19.81], [3.474, 7.798, 14.338], [4.973, 6.728, 11.384], [9.725, 4.201, 17.836], [3.508, 3.232, 17.522], [1.128, 1.442, 16.21], [7.6, 3.531, 15.692], [9.443, 2.65, 15.866], [9.779, 1.465, 17.982], [6.898, 5.127, 14.722], [1.922, 6.026, 14.316], [8.056, 10.477, 17.691], [7.313, 9.636, 14.227], [2.708, 2.648, 15.734], [8.18, 9.056, 19.464], [4.722, 6.528, 19.878], [4.559, 3.749, 19.763], [2.959, 3.979, 13.744], [5.203, 5.832, 15.699], [6.208, 9.183, 17.651], [4.686, 5.08, 18.171], [-0.115, 2.837, 11.441], [1.054, 6.706, 16.248]]}, "notes_on_the_results": {"known_limit": "Where our DFT code holds a lanthanide's 4f shell in the core, it uses pslibrary's PAW files with an added f projector. That projector was set by agreement with VASP, so a repeat in VASP isn't wholly independent. "}, "run_times": ["melt and quench of 2 cells with the learned potential PET-MAD, 64 runs (167 atoms): 2,096 to 4,806 s each on 4 vCPUs (AMD EPYC, Intel Xeon).", "r²SCAN relaxation in our DFT code, 128 runs (167 atoms): 538 to 2,374 s each on 16 vCPUs (AMD EPYC, Intel Xeon).", "HSE06 single point in our DFT code, 4 runs (167 atoms): 766 to 1,958 s each on 16 vCPUs (AMD EPYC, Intel Xeon)."]}